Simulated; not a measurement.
{"formula": "Hf3FeIr2", "space_group": "Cmmm", "property": "orbital make-up of the electronic states", "method": {"name": "r²SCAN, with Löwdin's projections of the states", "program": "our DFT code", "known_error": "In our tests on 61 crystals, our DFT code and VASP agreed within 0.05 eV on a centre and 1 point on a share nine times in ten, but another choice of orbitals often changes a share by 10 to 60% of itself, and typically moves a centre by 0.1 eV, or by 0.3 for an early metal's d and 0.7 for a metal's p."}, "notes": ["Our DFT code projects the states on free atoms' orbitals, made orthogonal by Löwdin's method, and our own script averages over energy, so counts and shares are approximate.", "A shell's centre is the mean energy of the middle 80% of its filled states, over all its element's atoms, and its marks are the means around their 10% and 90% points. Its count includes its share of the bonds, so a formally empty shell has one too.", "Energies are from the Fermi level, and states are counted down to −12 eV, or −17 for Hf 5d. A shell may have gaps between its marks, so its centre is a mean and needn't be a level. Weight in a distant band can pull a mark far out, and the centre too.", "Densities of states are of both spins, and are converged to about 5%, except beside narrow peaks and in dips. Those at the Fermi level are averaged over about 0.1 eV, so beside a steep edge they take in its tail.", "The rest of the states lies in shells that aren't named, such as most elements' outer s, or in no orbital, as between the atoms. Most metals' empty p shells aren't projected on, so their neighbours' counts and shares take in part of that weight.", "These states are calculated without spin–orbit coupling, which would split Hf 5d and Ir 5d.", "The remaining notes are on the crystal's structure and ground state.", "r²SCAN puts the magnetic metals Cr, Fe and Co too low in energy beside many of their compounds, so one that has been made can seem unstable, most of all where that element is among its competing phases.", "r²SCAN can give a metal moments that are too large, or that the real one lacks, and can choose the wrong order."], "values": {"filled_shells": {"Hf 5d": {"electrons_per_atom": 3.0, "centre_eV": -3.21, "lower_mark_eV": -5.5, "upper_mark_eV": -0.9}, "Fe 3d": {"electrons_per_atom": 6.9, "centre_eV": -1.82, "lower_mark_eV": -3.4, "upper_mark_eV": -0.7}, "Ir 5d": {"electrons_per_atom": 7.9, "centre_eV": -3.73, "lower_mark_eV": -5.2, "upper_mark_eV": -1.9}}, "states_at_the_fermi_level_per_eV_per_atom": 0.56, "mean_states_per_eV_per_atom_in_ranges_from_the_fermi_level": {"−1.5 to 0 eV": 0.67, "−0.3 to 0 eV": 0.48, "0 to 0.3 eV": 0.61, "0 to 1.5 eV": 0.82}, "shares_at_the_fermi_level_percent": {"Hf 5d": 39, "Ir 5d": 33, "Fe 3d": 12, "the rest": 16}, "states_at_the_fermi_level_per_eV_per_atom_of_its_element": {"Hf 5d": 0.44, "Fe 3d": 0.4, "Ir 5d": 0.56}}, "structure": {"cell": {"a": 4.563, "b": 13.696, "c": 6.5}, "sites": [["Hf", "4k", 0, 0, 0.2459], ["Hf", "8n", 0, 0.3308, 0.2425], ["Fe", "4i", 0, 0.1648, 0], ["Ir", "2b", 0.5, 0, 0], ["Ir", "2c", 0.5, 0, 0.5], ["Ir", "4j", 0, 0.1653, 0.5]], "relaxed_in": "r²SCAN", "starting_structure": "a calculated one from the Alexandria database"}, "ground_state": {"method": "r²SCAN", "program": "our DFT code", "energy_above_hull_meV_per_atom": 49, "magnetic_order": "ferromagnetic"}, "notes_on_the_results": {"notes": ["Within 1.5 eV of the Fermi level the density of states, per eV and atom and averaged over about 0.1 eV, is highest (1.27) at +1.45 eV. Within 1.5 eV of the Fermi level it is lowest (0.44) at −0.30 eV."]}, "run_times": {"this_property": ["Our DFT code, r²SCAN single point with density of states, 2 runs (12 atoms, 2,250-point k-mesh for the density of states, spin-polarised): 5.0 min (384 k-points) and 8.4 min (1,521 k-points) on 16 vCPUs (Intel Xeon)."]}}